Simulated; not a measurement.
{"property": "binding energies and charge levels of a defect pair", "host": "crystalline InGaZnO₄, with Ga and Zn ordered in rows", "formula": "InGaZnO4", "space_group": "P2/m", "defect": "Al on a site of Ga next to Li on a site of Zn", "symbol": "Al_Ga–Li_Zn", "method": "The defects' values and the gaps are calculated by DFT, and not measured. The main ones are the hybrid HSE06's, with PBE0's and r²SCAN's beside them where those were obtained. The program is the DFT code, a plane-wave PAW code, at 420 eV, with one mean-value k-point in each supercell. In every functional the cell is held at r²SCAN's lattice, and the host's sites and the distances between them are r²SCAN's. At each charge r²SCAN relaxed many starts in the small cell (sites, bonds made or broken, spins and random moves), and the best of those in the main cell. HSE06 then relaxed the best few at the charges that might be stable, with further starts where a carrier might settle on one atom. PBE0, whose gap is wider, relaxed HSE06's lowest states again. Charged cells have Kumagai and Oba's correction (Phys. Rev. B 89, 195205), by our own code, with the static permittivity. Band edges are the perfect crystal's in the same functional, a hybrid's from a coarse mesh plus r²SCAN's change to a fine one, and they aren't shifted to the measured gap. As a check of the size, r²SCAN's lowest structures were relaxed again in the large cell. There is no spin–orbit coupling, dispersion term or vibrational energy. Each run's spin is collinear and fixed. Open shells with no net spin were tried only on dangling bonds in a covalent crystal, or where some moments had turned over by themselves. Holes on separate anions were mostly tried only with parallel spins, so their net spin is undecided.", "known_error": "Against 60 measured levels of pairs, most of them in Si and none a deep one in an oxide, this method's HSE06 missed by 0.09 eV on average and by at most 0.42, so close levels or spins may be in the wrong order, and 14 of the 60 came out metastable or at or beyond a band's edge. Against 18 measured binding energies HSE06 missed by 0.21 eV on average and by at most 0.74, nearly always binding too strongly. Other functionals' values weren't checked against measurements. Levels in wide-gap oxides and nitrides are probably less sure, since they move with the share of exact exchange. The large cell moved about 95% of r²SCAN's levels and bindings by 0.09 eV or less, though it tends to move a layered host's further. Searching 61 defects again, with three times the random moves, found a lower state in HSE06 for 5 of them, by 0.2 to 0.5 eV, and at 7 of 183 stable charges.", "definitions": "The two parts are nearest neighbours of their kinds of site, and an interstitial lies beside its partner or on an atom beside it. A binding energy is the separate parts' energy less the pair's, so it's positive where they attract. At a fixed charge the parts share it in the cheapest way that their counted states allow, which may leave a hole (h⁺) or an electron (e⁻) to the crystal. At a given Fermi level each has its own stable charge, and electrons come and go at that level. A neutral defect is the lowest of its neutral state and its charged ones with their carriers given to the crystal, at the band's edge or self-trapped. Each charge has the lowest sites, shape and spin that were found for it, so a level may join states on unlike sites. Levels are thermodynamic. Stable charges, structures and unlabelled values are HSE06's. A level at or just beyond an edge is of a localised state, and may lie inside the real gap, above all where HSE06's is too narrow. Another functional's values are for the same charges, from its own valence band, and may lie outside its own gap. They're left out where no such state was obtained in it, or its lowest isn't counted. A state isn't counted if a carrier has over 30% of its weight spread on the far half of the atoms, so shallow, hydrogen-like levels are missing, and such a donor or acceptor shows as charged across the gap. Nor is one in which the host breaks down at an extreme charge, by joining its anions with more holes than the parts bring or by further atoms leaving their sites, though most that have a milder charge's shape do count, as do most pairs with v_O at +2. Such states weren't searched in full. A state's energy is its cell's less the perfect cell's, with its electrons exchanged at the valence band's top and no reservoir for its atoms. Its nearest atoms are in Å from its middle. An atom's moment is the spin in its share of the cell, which can be a neighbour's dangling bond's. A small v is a vacancy.", "notes_with_values_in_HSE06_unless_they_name_another_method": [], "band_gap_eV": {"HSE06": 2.98, "PBE0": 3.68, "r2SCAN": 1.78}, "binding_energies": {"at_fixed_charge": [{"reaction": "Al_Ga(0) + Li_Zn(+1) → Al_Ga–Li_Zn(+1)", "binding_eV": {"HSE06": -0.04, "PBE0": -0.04}}, {"reaction": "Al_Ga(0) + Li_Zn(0) → Al_Ga–Li_Zn(0)", "binding_eV": {"HSE06": -0.08, "PBE0": -0.09, "r2SCAN": 0.03}}, {"reaction": "Al_Ga(0) + Li_Zn(-1) → Al_Ga–Li_Zn(-1)", "binding_eV": {"HSE06": 0.03, "PBE0": 0.03, "r2SCAN": 0.03, "r2SCAN_in_the_large_cell": 0.03}}], "by_fermi_level_in_HSE06": [{"fermi_level": "the valence band's top", "reaction": "Al_Ga(0) + Li_Zn(+1) → Al_Ga–Li_Zn(+1)", "binding_eV": {"HSE06": -0.04}}, {"fermi_level": "mid-gap", "reaction": "Al_Ga(0) + Li_Zn(-1) → Al_Ga–Li_Zn(-1)", "binding_eV": {"HSE06": 0.03}}, {"fermi_level": "the conduction band's bottom", "reaction": "Al_Ga(0) + Li_Zn(-1) → Al_Ga–Li_Zn(-1)", "binding_eV": {"HSE06": 0.03}}], "between_neutral_defects_in_HSE06": {"binding_eV": {"HSE06": -0.08}, "with_their_carriers_in_the_crystal": []}}, "stable_charges_in_HSE06": [1, 0, -1], "charge_transition_levels": [{"transition": "(+1/0)", "above_valence_band_eV": {"HSE06": 0.23, "PBE0": 0.62}, "below_conduction_band_in_HSE06_eV": 2.75}, {"transition": "(0/-1)", "above_valence_band_eV": {"HSE06": 0.48, "PBE0": 0.86, "r2SCAN": 0.09}, "below_conduction_band_in_HSE06_eV": 2.5}], "parts_alone": {"Al_Ga": {"stable_charges_in_HSE06": [0], "charge_transition_levels": []}, "Li_Zn": {"stable_charges_in_HSE06": [1, 0, -1], "charge_transition_levels": [{"transition": "(+1/0)", "above_valence_band_eV": {"HSE06": 0.19, "PBE0": 0.57}, "below_conduction_band_in_HSE06_eV": 2.79}, {"transition": "(0/-1)", "above_valence_band_eV": {"HSE06": 0.6, "PBE0": 0.98, "r2SCAN": 0.1}, "below_conduction_band_in_HSE06_eV": 2.39}]}}, "states": [{"method": "HSE06", "charge": 2, "stable_for_fermi_levels_eV": null, "net_spin_μB": 3, "structure": "One Li lies on a 5-fold site of Zn, with 5 O at 1.95 to 2.28 Å. One Al lies on a 5-fold site of Ga, with 5 O at 1.81 to 1.99 Å. Those two atoms are 3.05 Å apart. Its largest moments, in μB, are 0.83 on O, 0.80 on O, 0.75 on O and 0.15 on O.", "energy_eV": {"HSE06": 6358.249}, "of_which_Kumagai_Oba_correction_eV": 0.335}, {"method": "HSE06", "charge": 1, "stable_for_fermi_levels_eV": [0.0, 0.23], "net_spin_μB": 2, "structure": "One Li lies on a 5-fold site of Zn, with 5 O at 1.90 to 2.35 Å. One Al lies on a 5-fold site of Ga, with 5 O at 1.80 to 1.98 Å. Those two atoms are 3.10 Å apart. Its largest moments, in μB, are 0.80 on O, 0.75 on O and 0.14 on O.", "energy_eV": {"HSE06": 6358.215}, "of_which_Kumagai_Oba_correction_eV": 0.03, "nearest_atoms": ["Li 0.08 -0.90 -1.26", "Al -0.08 0.90 1.26", "O -0.01 -0.89 1.08", "O -1.59 1.89 1.07", "O 1.50 1.82 1.23", "O -0.01 0.94 3.14", "O 1.67 -1.87 -0.85", "O -0.09 -0.96 -3.23", "O 0.17 1.08 -0.69", "O -1.77 -1.97 -1.12"], "next_state_found": {"method": "HSE06", "higher_by_eV": {"HSE06": 0.24}, "net_spin_μB": 2, "structure": "One Li lies on a 5-fold site of Zn, with 5 O at 1.93 to 2.37 Å. One Al lies on a 5-fold site of Ga, with 5 O at 1.79 to 1.96 Å. Those two atoms are 3.08 Å apart. Its largest moments, in μB, are 0.79 on O, 0.72 on O and 0.12 on O."}}, {"method": "HSE06", "charge": 0, "stable_for_fermi_levels_eV": [0.23, 0.48], "net_spin_μB": 1, "structure": "One Li lies on a 5-fold site of Zn, with 4 O at 1.88 to 2.01 Å. One Al lies on a 5-fold site of Ga, with 5 O at 1.79 to 1.95 Å. Those two atoms are 3.33 Å apart. Its largest moments, in μB, are 0.77 on O.", "energy_eV": {"HSE06": 6358.446}, "of_which_Kumagai_Oba_correction_eV": 0, "nearest_atoms": ["Li -0.03 -1.03 -1.31", "Al 0.03 1.03 1.31", "O 1.60 1.85 1.12", "O -1.55 1.90 1.19", "O -0.05 -1.03 -3.19", "O 0.10 -0.85 1.27", "O 0.01 0.88 3.19", "O 0.05 0.87 -0.63", "O 1.65 -1.90 -0.68", "O -1.72 -2.01 -0.84", "Ga 1.62 1.81 -1.08"], "next_state_found": {"method": "HSE06", "higher_by_eV": {"HSE06": 0.02}, "net_spin_μB": 1, "structure": "One Li lies on a 5-fold site of Zn, with 5 O at 1.93 to 2.39 Å. One Al lies on a 5-fold site of Ga, with 5 O at 1.81 to 1.99 Å. Those two atoms are 3.09 Å apart. Its largest moments, in μB, are 0.79 on O."}}, {"method": "HSE06", "charge": -1, "stable_for_fermi_levels_eV": [0.48, 2.98], "net_spin_μB": 0, "structure": "One Li lies on a 5-fold site of Zn, with 5 O at 1.96 to 2.48 Å. One Al lies on a 5-fold site of Ga, with 5 O at 1.81 to 1.98 Å. Those two atoms are 3.14 Å apart.", "energy_eV": {"HSE06": 6358.929}, "of_which_Kumagai_Oba_correction_eV": 0.251, "nearest_atoms": ["Li -0.02 -0.95 -1.25", "Al 0.02 0.95 1.25", "O 0.06 -0.85 1.22", "O 1.58 1.86 1.08", "O -1.55 1.91 1.16", "O 0.01 0.98 3.19", "O -0.05 -0.98 -3.21", "O 1.68 -1.87 -0.80", "O 0.04 0.97 -0.73", "O -1.75 -1.96 -0.93", "Ga 1.60 1.87 -1.12"], "next_state_found": {"method": "HSE06", "higher_by_eV": {"HSE06": 0.03}, "net_spin_μB": 0, "structure": "One Al lies on a 5-fold site of Ga, with 5 O at 1.80 to 2.10 Å. One Li lies on a 5-fold site of Zn, with 5 O at 1.96 to 2.44 Å. Those two atoms are 3.32 Å apart."}}], "search": {"charges_tried": [-3, -2, -1, 0, 1, 2], "r2SCAN_relaxations_in_the_small_cell": 171, "r2SCAN_relaxations_in_the_main_cell": 17, "HSE06_relaxations": 17}, "host_crystal": {"lattice": "relaxed in r²SCAN", "primitive_cell_Å": ["6.6339 0.0247 0.0277", "-1.6478 2.8541 0.0000", "1.6985 0.9806 8.6079"], "atoms_Å": ["Ga 1.6543 2.8578 0.0470", "In 1.6927 2.8800 5.5759", "Ga 0.0327 1.9216 2.4968", "O 1.6350 2.8467 2.2002", "O 0.0520 1.9327 0.3436", "O 6.6606 1.9428 4.4664", "O 5.0066 0.9878 6.7130", "Zn 1.6929 0.9774 8.5639", "In 5.0097 2.8923 5.5897", "Zn 3.3403 1.9285 2.5878", "O 5.0529 2.9173 2.3209", "O 3.2680 1.8868 0.2505", "O 3.3670 1.9440 4.5695", "O 1.6662 0.9620 6.5822"], "static_permittivity_in_r2SCAN_xx_yy_zz": [9.2, 9.1, 17.2], "supercells": {"small": {"atoms": 84, "nearest_image_Å": 9.9}, "main": {"atoms": 168, "nearest_image_Å": 13.2, "matrix": [[-2, -3, 1], [0, 3, -1], [-1, -3, -1]], "k_point": [0.147, 0.187, -0.292]}, "large": {"atoms": 336, "nearest_image_Å": 17.3}}}, "run_times": ["search of many r²SCAN relaxations, four at a time, in the small cell, 8 runs (84 atoms): 581 to 1,438 s each on 16 vCPUs (AMD EPYC).", "r²SCAN relaxation, in the main cell, 18 runs: 79 to 418 s each on 8 vCPUs (AMD EPYC, Intel Xeon).", "HSE06 band edges, in the primitive cell (14 atoms): 20 s on 32 vCPUs (AMD EPYC).", "r²SCAN band edges, in the primitive cell, 2 runs (14 atoms): 8 to 75 s each on 32 vCPUs (AMD EPYC).", "HSE06 relaxation, in the main cell, 18 runs: 7 to 31 s each on one H100.", "r²SCAN relaxation, in the large cell: 64 s on 32 vCPUs (AMD EPYC).", "r²SCAN relaxation, in the large cell, 2 runs: 6 to 11 s each on one H100.", "PBE0 relaxation, in the main cell, 5 runs: 7 to 15 s each on one H100.", "PBE0 band edges, in the primitive cell (14 atoms): 19 s on 32 vCPUs (AMD EPYC)."]}